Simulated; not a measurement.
{"step": "CH2C(O)O* → CHC(O)O* + H*", "face": "Rh(211)", "about": "Part of a network of reactions for the thermal atomic layer deposition of Rh on itself. The slab was cut from the crystal at rev-vdW-DF2's lattice (a = 3.811 Å), and is 8.4 Å thick, with its lowest 50% of atoms held. It has (111) terraces three atoms wide, between (100) steps. In rev-vdW-DF2's tests of this slab with Cl, CO and an adatom, a finer k-mesh than the energies' moved an energy of adsorption by up to 0.02 eV (1.3%), a wider cell (where the site was the same) by 0.006 eV (0.4%), and more held layers by 0.03 eV (1.7%), where the percentages are of those energies' mean size. The clean slab has no moment in rev-vdW-DF2, but r²SCAN+rVV10 has a magnetic state that is 2 meV an atom lower, which isn't used.", "method": "Plane-wave PAW DFT in our DFT code. rev-vdW-DF2 made the structures and vibrations, from starts that learned potentials proposed, and r²SCAN+rVV10, optB88-vdW and RPBE are single points on those structures. optB88-vdW is close kin to rev-vdW-DF2, so their agreement shows little, and RPBE has no dispersion, so it binds large fragments too weakly. A star marks what is adsorbed. Each fragment is alone in its cell on a clean face, where a film that grows is crowded and rough. Energies are electronic, with no zero-point energy unless they say so. The slab is Rh72, with its lowest 36 atoms held, in a cell of 1.07 nm² by 25 Å, with a dipole correction. Its k-mesh is 2×2 shifted for structures and 3×3 for energies, which are extrapolated from a Gaussian smearing of 0.2 eV. Each energy had a search for lower electronic states. rev-vdW-DF2's also tested for a magnet, and the other methods have spin only where it found one. Wavenumbers are with the slab held still, so by the reduced mass the stretch of a bond to one of its atoms is too low, by up to about half where that atom is much the lighter. Reactants and products are each at their lowest found, and apart, from runs that aren't among those timed here. Atoms count as bonded within 1.22 times the sum of their covalent radii plus 0.1 Å, and hollows of different stacking aren't told apart.", "search": "The learned potential PET-MAD began 18 scans and 40 guesses with the bonds half made, and refined the lowest, which it also tried at 24 other places. Another learned potential climbed from 32 copies of the lowest tops. DFT tried 3 of the lowest paths, and a lower one may exist. Moves between sites and conformers are taken to be faster than the step. One calculator jumped between all these structures, which is the likely cause of any warning on its trajectory's energy.", "known_errors": ["Against 15 barriers of small molecules on Ru, Rh, Ir and NiAl, derived from measurements (three are those of functionals that match molecular beams, one of them RPBE), the mean absolute error was 0.41 eV (46% of the mean size) in rev-vdW-DF2, 0.50 (55%) in r²SCAN+rVV10, 0.35 (39%) in optB88-vdW and 0.16 (18%) in RPBE. On average rev-vdW-DF2 put the 7 from the gas 0.56 eV (77%) too low, the 5 splittings on the surface 0.29 eV (31%) too low and the 3 recombinations 0.28 eV (22%) too high. In rev-vdW-DF2, 29 differences between them of over 0.2 eV (0.87 on average) were 58% off, and 86% had the right sign. So rev-vdW-DF2 missed our pass mark (0.2 eV and 25%, with differences under 50% off and 85% right in sign). RPBE met it. Trends between faces are barely tested. No measured case had a halogen, a precursor or a large ligand, or was on Mo or a silicide.", "A random 162 steps were searched again on PET-MAD alone, about three times as hard and from another seed. In rev-vdW-DF2 its top was over 0.1 eV lower (about 14% of a typical barrier) in 24, and that much higher in 11. Only 10 of the lower ones were converged saddles that lead to the products, and those were at most 0.5 eV lower.", "As a test of the program alone, VASP made r²SCAN+rVV10 single points on the same structures for 1099 steps of smaller fragments without spin. Its barriers differed from our DFT code's by a mean 0.004 eV (0.6% of their mean size), and by at most 0.03."], "outcome": "The top is a saddle that was converged on DFT's forces, with a negative curvature along its mode. DFT relaxations from its two sides gave the structures before and after it. Those could stop at 0.05 eV/Å, so either may be a shelf and no true minimum.", "top_above_the_reactants_eV": {"rev-vdW-DF2": 0.75, "r²SCAN+rVV10": 0.72, "optB88-vdW": 0.86, "RPBE": 0.91, "range": "0.19 eV, 23% of their mean size (0.14 eV without RPBE)"}, "reaction_energy_eV": {"rev-vdW-DF2": 0.05, "r²SCAN+rVV10": -0.05, "optB88-vdW": 0.15, "RPBE": 0.2, "range": "0.25 eV, 222% of their mean size (0.20 eV without RPBE)", "signs": "differ"}, "rates": {"about": "By transition-state theory, at kT/h over the highest in free energy of the top and the two sides, with no tunnelling, diffusion or count of equivalent paths. Where two fragments meet, a constant is per site, and is to be multiplied by both coverages. The adsorbate's atoms vibrate harmonically on a rigid slab, with imaginary modes and those under 50 cm⁻¹ raised to that, which understates the entropy of what is loosely bound.", "°C": [200, 300, 400], "forward": {"rev-vdW-DF2_zero_point_change_to_the_top_eV": -0.16, "rev-vdW-DF2_prefactor_over_the_top_at_300_°C_per_s": "8.1e+12", "log10_rate_constant_per_s": {"rev-vdW-DF2": [6.5, 7.7, 8.5], "r²SCAN+rVV10": [6.9, 8.0, 8.8], "optB88-vdW": [5.3, 6.7, 7.7], "RPBE": [4.9, 6.3, 7.4], "range": [2.0, 1.7, 1.4], "range_without_RPBE": [1.6, 1.3, 1.1]}}, "backward": {"rev-vdW-DF2_zero_point_change_to_the_top_eV": -0.01, "rev-vdW-DF2_prefactor_over_the_top_at_300_°C_per_s": "9.0e+12", "log10_rate_constant_per_s": {"rev-vdW-DF2": [5.5, 6.8, 7.8], "r²SCAN+rVV10": [4.8, 6.3, 7.3], "optB88-vdW": [5.4, 6.8, 7.7], "RPBE": [5.4, 6.8, 7.7], "range": [0.7, 0.5, 0.5], "range_without_RPBE": [0.7, 0.5, 0.5]}}}, "in_rev-vdW-DF2": {"apart": {"CH2C(O)O*": "C to 1 Rh; O to 1 Rh (×2)", "CHC(O)O*": "C to 2 Rh; O to 1 Rh (×2)", "H*": "H to 2 Rh"}, "along_the_path": {"before": {"eV_against_the_top_on_the_structures_mesh": -0.31, "parting_C1–H3_Å": 1.15, "bonded": "C to 2 Rh; H to 1 Rh; O to 1 Rh (×2)"}, "top": {"eV_against_the_top_on_the_structures_mesh": 0.0, "parting_C1–H3_Å": 1.6, "bonded": "C to 2 Rh; H to 1 Rh; O to 1 Rh (×2)"}, "after": {"eV_against_the_top_on_the_structures_mesh": -0.6, "parting_C1–H3_Å": 2.58, "bonded": "C to 2 Rh; H to 2 Rh; O to 1 Rh (×2)"}}, "at_the_top": {"bonds_to_the_slab_Å": {"C1–Rh(s)": [2.06, 2.09], "H3–Rh(s)": [1.62], "O5–Rh(s)": [2.08], "O6–Rh(s)": [2.14]}, "own_bonds_Å": {"C1–H2": 1.1, "C1–C4": 1.49, "C4–O5": 1.29, "C4–O6": 1.29}, "bader_charge_e": -0.78, "bader_charges_e": {"C1": -0.21, "H2": 0.07, "H3": -0.0, "C4": 1.49, "O5": -1.07, "O6": -1.06}, "work_function_eV": {"clean": 5.15, "with_it": 5.35}, "d_band_centre_of_the_bonded_atoms_when_clean_eV": -1.73, "largest_move_of_a_slab_atom_Å": 0.11, "wavenumbers_cm-1": "820i 106 124 247 268 294 358 424 612 640 688 902 911 1120 1260 1335 1834 2967", "structure_Å": "C1 0.00 0.00 0.79; H2 -0.29 0.93 1.30; H3 -1.10 -0.86 1.57; C4 1.33 -0.50 1.23; O5 1.53 -1.74 1.50; O6 2.28 0.37 1.32; Rh(s) 0.13 0.37 -1.27; Rh(s) -1.34 -1.38 0.05; Rh(s) 0.82 -3.06 0.07; Rh(s) 2.58 1.20 -0.63"}}, "run_times": ["a search for a fragment's poses with the learned potential PET-MAD (78 atoms): 532 s on 16 vCPUs (AMD EPYC).", "a search for a step's saddles with the learned potential PET-MAD (78 atoms): 713 s on 16 vCPUs (AMD EPYC).", "rev-vdW-DF2 search for a saddle and its ends in our DFT code, with the learned potential PET-MAD choosing the steps (78 atoms): 893 s on 16 vCPUs (AMD EPYC).", "rev-vdW-DF2 relaxation of a slab in our DFT code (72 atoms): 34 s on 16 vCPUs (AMD EPYC).", "rev-vdW-DF2 single point on a slab in our DFT code, with a search for lower electronic states, 3 runs (72 to 78 atoms): 25 to 1,006 s each on 16 vCPUs (AMD EPYC, Intel Xeon).", "r²SCAN+rVV10 single point on a slab in our DFT code, with a search for lower electronic states, 2 runs (72 to 78 atoms): 122 to 377 s each on 16 vCPUs (AMD EPYC, Intel Xeon).", "optB88-vdW single point on a slab in our DFT code, with a search for lower electronic states, 2 runs (72 to 78 atoms): 38 to 214 s each on 16 vCPUs (AMD EPYC, Intel Xeon).", "RPBE single point on a slab in our DFT code, with a search for lower electronic states, 2 runs (72 to 78 atoms): 29 to 47 s each on 16 vCPUs (AMD EPYC).", "searches for saddles and their ends with a learned potential, and not DFT (78 atoms): 15 s on one shared H100.", "rev-vdW-DF2 force constants of an adsorbate by finite differences in our DFT code (78 atoms): 1,785 s on 16 vCPUs (Intel Xeon)."]}